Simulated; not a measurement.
{"formula": "Nb3VMn2", "space_group": "P4/mmm", "property": "electric field gradients and quadrupole couplings", "method": {"name": "r²SCAN", "program": "dft", "known_error": "In our tests on 74 crystals, 83 quadrupole couplings of various elements lay typically 10% from the measured ones, and within 25% four times in five, though small ones can be far off."}, "notes": ["The gradients are for atoms at rest. Vzz is the tensor's principal value of largest size. A coupling is the size of eQVzz/h, for the isotope's tabulated quadrupole moment Q (Stone, IAEA, INDC(NDS)-0833, 2021). A site's number counts its element's sites in the structure's order."], "caution": "Some of these results are doubtful; see the notes after them.", "values": {"sites": {"Nb1": {"Vzz_1e21_V_per_m2": 0.24, "asymmetry": 0.0, "Vzz_axis": "along c", "isotope": "93Nb", "quadrupole_coupling_size_MHz": 1.83, "highest_NQR_line_MHz": 0.305}, "Nb2": {"Vzz_1e21_V_per_m2": 0.18, "asymmetry": 0.0, "Vzz_axis": "along c", "isotope": "93Nb", "quadrupole_coupling_size_MHz": 1.41, "highest_NQR_line_MHz": 0.234}, "V": {"Vzz_1e21_V_per_m2": 2.23, "asymmetry": 0.0, "isotope": "51V", "quadrupole_coupling_size_MHz": 2.8, "highest_NQR_line_MHz": 0.601}, "Mn": {"Vzz_1e21_V_per_m2": -1.04, "asymmetry": 0.0, "isotope": "55Mn", "quadrupole_coupling_size_MHz": 8.31, "highest_NQR_line_MHz": 2.49}}}, "structure": {"cell": {"a": 3.072, "c": 9.34}, "sites": [["Nb", "1a", 0, 0, 0], ["Nb", "2g", 0, 0, 0.326], ["V", "1d", 0.5, 0.5, 0.5], ["Mn", "2h", 0.5, 0.5, 0.1619]], "relaxed_in": "r²SCAN", "starting_structure": "a calculated one from the Alexandria database"}, "ground_state": {"method": "r²SCAN", "program": "dft", "energy_above_hull_meV_per_atom": 111, "magnetic_order": "none"}, "notes_on_the_results": {"notes": ["At Nb2, a coarser mesh of k-points changes the gradient by 12%.", "By Löwdin's projections, Nb1's d orbitals hold 4.36 electrons, and dxy + dx²−y² − (dxz + dyz)/2 − dz² is −0.01, with z along the axis of Vzz; Nb2's d orbitals hold 4.43 electrons, and dxy + dx²−y² − (dxz + dyz)/2 − dz² is +0.02, with z along the axis of Vzz. These counts move charge from anions to cations, so they compare only between sites with like neighbours, and to about 0.03 electron. A positive imbalance makes Vzz more positive, but uneven p orbitals, which aren't counted, often outweigh it.", "At V and Mn, a coarser mesh of k-points may change the gradient by up to a quarter, or by 0.04 × 10²¹ V/m² where it is small."]}, "run_times": {"this_property": ["r²SCAN single point with electric field gradients (6 atoms, 4,332 k-points): 12 s on 16 vCPUs (AMD EPYC).", "r²SCAN single point with electric field gradients (6 atoms, 2,250 k-points): 19 s on 4 vCPUs (AMD EPYC).", "r²SCAN single point (6 atoms, 972 k-points): 17 s on 4 vCPUs (AMD EPYC).", "Together these used 5.6 vCPU-minutes."]}}